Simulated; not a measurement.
{"material": "amorphous SiO₂/largely crystalline HfO₂ with an oxide layer of 75% Ba and 25% Ga", "family": "dipole layers between amorphous silica and largely crystalline hafnia", "design": {"dopant": "Ba", "codopant": "Ga", "share": 25}, "added_cations_1e14_per_cm2": {"Ba": 5.44, "Ga": 1.81}, "method": "Learned potentials made this structure. NEP89 quenched the two films, and PET-MAD relaxed them, and then, with every mass set to 25 u, melted the middle of the stack at 5000 K, held it at 3200 K for 4.5 ps, cooled it to 1400 K in 9 ps and then to 100 K, and relaxed it. r²SCAN at 500 eV (PAW, Γ point, dipole correction) then relaxed it for up to 12 steps, towards 0.12 eV/Å. Atoms tagged 0 stayed where the potentials put them, and those tagged 2 moved as one body. The undoped stacks' and crystalline oxides' values were calculated beforehand in the DFT code, with the same PAW files. A threshold shift is the vacuum step of a blank, which is the same stack with a layer of HfO₂, less this stack's.", "check_against_measurements": "This method missed its check: for six elements, differences between mean shifts were 0.32 V off, where 0.25 was allowed and predicting no change gives 0.44. That supports a large change's direction, and not its size. The other quantities are unchecked. No measured shift was compared for Ba. No measured shift was compared for Ga.", "limits": "There is no silicon channel, gate metal or fixed charge, and the layer was put at the interface by hand. The potentials have no explicit long-range electrostatics. PET-MAD's energies favour large dipoles more than r²SCAN's do, so it probably exaggerates differences between layers. The slab's free faces can set its gap. The melt's height is fixed by an assumed volume for each oxide, which the added thickness mostly repeats.", "note": "This is one small glass. Its step scatters from glass to glass by 0.6 to 1.2 V, depending on the layer, so only the mean of many is a prediction. A state's shares are as the DFT code divides it among the atoms, and another division would give other shares.", "zero_of_the_shifts": "The blank only adds HfO₂ to HfO₂, which should shift nothing, yet its vacuum step lies 0.26 ± 0.05 V from that of the stack with no layer, for an unknown cause. So the zero of these shifts is unsure by about that much, and those from the blank were mostly more negative than the measured ones.", "threshold_shift_of_all_cells_V": {"mean": -0.986, "standard_error": 0.088, "cells": 128, "mean_from_the_stack_with_no_layer": -0.721}, "r2SCAN": {"vacuum_step_hafnia_less_silica_eV": -0.074, "slab_gap_eV": 3.783, "highest_filled_state_shares": {"O": 0.94, "Si": 0.0, "Hf": 0.04, "Ba": 0.02, "Ga": 0.0}, "lowest_empty_state_shares": {"O": 0.64, "Si": 0.3, "Hf": 0.01, "Ba": 0.03, "Ga": 0.01}, "threshold_shift_V": -1.485, "largest_force_left_eV_per_angstrom": 0.068, "dopants": {"Ba": {"effective_coordination_number": 6.82, "oxygen_bond_angstrom": 2.794, "share_of_its_oxygens_on_Si": 0.47, "share_of_its_oxygens_on_Hf": 0.53}, "Ga": {"effective_coordination_number": 3.88, "oxygen_bond_angstrom": 1.867, "share_of_its_oxygens_on_Si": 0.14, "share_of_its_oxygens_on_Hf": 0.57}}, "Si_O_Si_bridges": 44, "oxygens_on_one_Si": 8, "O_O_bonds": 0}, "structure_from_the_learned_potentials": {"cell_angstrom": [10.5, 10.5, 29.0], "elements": "O O Si O O O O Si Si O O Si O O O Si O O Si Si Si O O Si O O O Si O O Si Si O O O O O Si Si O O O Si Si O O Si O O Si O O O O O O O O O Si O Si Si O O O O Si Si O O Si O Hf O Hf O Hf Hf O O Hf Hf O O O O Hf O O O O O O O Hf O Hf O Hf O Hf O O Hf O O Hf O O O Hf O Hf O O O O O Hf O O O Hf O O O O Hf Hf O Hf Hf Hf O O O Hf O O O O O Hf O O O O O O Ba Ga O Ga Ba Ba Ba Ba O Ba O", "tags": "01110100010100111001001000001100110001001010111011101010000110101111011111221112112122221122211211111212211122222222111112111212122112122221122211111111111111111", "positions_angstrom": [[2.293, 9.936, 7.127], [6.918, 0.429, 10.488], [7.596, 0.437, 11.928], [2.644, 5.324, 10.948], [10.026, 10.475, 7.333], [0.363, 8.558, 11.786], [7.614, 9.796, 6.024], [3.198, 8.731, 6.533], [0.568, 2.601, 8.6], [4.004, 4.267, 12.84], [9.346, 1.275, 5.236], [4.387, 8.791, 10.686], [1.461, 1.271, 8.608], [9.196, 4.045, 5.367], [9.685, 2.456, 9.417], [6.078, 6.5, 9.742], [7.248, 7.085, 10.683], [6.15, 9.936, 8.179], [1.002, 10.329, 8.027], [7.756, 4.368, 12.523], [3.392, 6.002, 7.409], [3.493, 7.612, 7.686], [7.182, 5.715, 13.195], [0.441, 7.893, 5.733], [5.853, 1.203, 6.218], [0.282, 7.858, 7.374], [1.754, 5.787, 7.476], [6.083, 5.442, 6.675], [4.895, 7.612, 9.722], [5.322, 8.767, 11.994], [0.398, 6.431, 8.185], [9.341, 2.633, 6.156], [8.491, 4.166, 11.068], [4.444, 10.355, 10.03], [2.081, 8.043, 5.461], [0.166, 2.857, 7.058], [4.703, 9.292, 6.051], [3.03, 4.247, 9.75], [6.062, 10.117, 6.563], [10.09, 9.16, 5.152], [9.074, 3.903, 13.516], [6.029, 2.026, 8.678], [2.696, 5.335, 12.621], [9.2, 10.286, 5.927], [0.854, 9.491, 9.414], [1.586, 3.683, 9.25], [0.237, 3.486, 13.241], [9.614, 5.577, 7.589], [0.307, 3.009, 11.664], [5.039, 3.998, 11.589], [10.379, 10.029, 13.925], [6.267, 6.156, 8.118], [3.104, 6.55, 13.515], [4.55, 5.86, 6.208], [0.674, 2.272, 14.134], [10.116, 6.56, 5.221], [7.469, 5.895, 5.902], [5.995, 3.833, 6.679], [8.076, 2.392, 7.136], [5.814, 0.505, 9.344], [8.744, 1.58, 11.803], [9.087, 5.544, 6.012], [9.369, 2.8, 10.939], [3.85, 4.76, 8.379], [2.753, 8.531, 10.868], [1.26, 4.751, 13.258], [5.52, 5.207, 10.62], [1.187, 8.282, 10.427], [6.465, 2.39, 7.161], [6.4, 3.416, 12.309], [0.677, 6.875, 9.724], [9.772, 8.929, 12.966], [6.441, 4.612, 20.156], [8.361, 0.63, 19.662], [4.709, 0.558, 21.839], [8.201, 1.82, 23.418], [3.446, 2.78, 16.501], [1.18, 5.973, 19.726], [2.887, 3.369, 18.447], [6.447, 2.971, 23.847], [4.636, 4.646, 18.179], [7.075, 7.718, 12.677], [9.947, 4.405, 22.316], [1.22, 9.879, 18.14], [4.709, 5.807, 21.833], [9.954, 0.529, 23.792], [1.198, 0.563, 21.834], [4.703, 7.067, 23.415], [6.322, 3.464, 16.274], [4.242, 7.243, 17.814], [9.957, 8.22, 23.845], [8.205, 8.536, 22.032], [4.706, 8.534, 22.026], [6.477, 10.288, 20.045], [9.023, 7.619, 13.546], [4.702, 1.82, 23.418], [2.994, 1.886, 19.844], [4.686, 6.086, 19.632], [8.623, 7.363, 17.837], [6.548, 3.657, 18.318], [5.249, 2.023, 18.429], [1.199, 1.82, 23.417], [2.937, 7.164, 20.056], [1.198, 3.287, 22.025], [1.2, 7.07, 23.412], [2.899, 9.841, 20.218], [1.206, 2.107, 18.098], [9.981, 3.338, 18.433], [6.458, 0.529, 23.79], [4.701, 3.281, 22.023], [2.951, 5.778, 23.777], [9.954, 9.657, 22.318], [8.197, 5.813, 21.834], [2.95, 4.4, 22.313], [8.199, 3.286, 22.027], [1.193, 5.811, 21.832], [9.68, 3.338, 16.505], [7.985, 2.262, 18.567], [9.952, 7.209, 20.049], [10.038, 8.585, 18.55], [2.928, 4.636, 20.162], [2.951, 8.218, 23.843], [1.252, 4.616, 18.192], [4.595, 0.558, 19.664], [9.967, 4.668, 20.128], [6.452, 5.778, 23.791], [1.168, 7.353, 18.103], [6.451, 8.219, 23.848], [2.855, 8.506, 18.56], [6.457, 9.653, 22.321], [8.209, 0.562, 21.836], [1.226, 0.771, 19.684], [8.189, 6.177, 19.662], [6.45, 4.404, 22.317], [8.22, 4.832, 18.153], [9.949, 2.971, 23.845], [2.951, 0.528, 23.785], [8.203, 7.067, 23.419], [2.95, 2.969, 23.843], [4.167, 10.002, 18.03], [10.002, 9.851, 20.201], [1.204, 8.537, 22.021], [9.948, 5.779, 23.787], [2.954, 9.653, 22.318], [5.902, 0.526, 15.803], [6.25, 8.472, 14.401], [6.42, 7.134, 19.592], [6.702, 0.67, 13.216], [3.658, 0.174, 13.959], [8.362, 9.476, 12.124], [2.079, 0.669, 12.174], [5.114, 2.013, 16.44], [8.704, 10.102, 17.974], [5.38, 10.149, 14.148], [1.841, 0.764, 15.826], [9.107, 5.678, 15.787], [4.36, 5.497, 15.5], [8.473, 1.496, 15.334], [10.025, 1.858, 19.935], [6.41, 8.784, 17.297], [4.019, 3.161, 10.545]]}, "structure_after_r2SCAN": {"cell_angstrom": [10.5, 10.5, 29.0], "elements": "O O Si O O O O Si Si O O Si O O O Si O O Si Si Si O O Si O O O Si O O Si Si O O O O O Si Si O O O Si Si O O Si O O Si O O O O O O O O O Si O Si Si O O O O Si Si O O Si O Hf O Hf O Hf Hf O O Hf Hf O O O O Hf O O O O O O O Hf O Hf O Hf O Hf O O Hf O O Hf O O O Hf O Hf O O O O O Hf O O O Hf O O O O Hf Hf O Hf Hf Hf O O O Hf O O O O O Hf O O O O O O Ba Ga O Ga Ba Ba Ba Ba O Ba O", "tags": "01110100010100111001001000001100110001001010111011101010000110101111011111221112112122221122211211111212211122222222111112111212122112122221122211111111111111111", "positions_angstrom": [[2.293, 9.936, 7.127], [7.134, 0.392, 10.334], [7.793, 0.431, 11.783], [2.618, 5.357, 10.913], [10.026, 10.475, 7.333], [0.522, 8.558, 11.794], [7.614, 9.796, 6.024], [3.198, 8.731, 6.533], [0.568, 2.601, 8.6], [4.004, 4.396, 12.814], [9.346, 1.275, 5.236], [4.463, 8.812, 10.655], [1.461, 1.271, 8.608], [9.196, 4.045, 5.367], [9.657, 2.485, 9.349], [6.113, 6.521, 9.723], [7.33, 7.097, 10.591], [6.15, 9.936, 8.179], [1.002, 10.329, 8.027], [7.726, 4.392, 12.487], [3.392, 6.002, 7.409], [3.493, 7.612, 7.686], [7.137, 5.769, 13.076], [0.441, 7.893, 5.733], [5.853, 1.203, 6.218], [0.282, 7.858, 7.374], [1.754, 5.787, 7.476], [6.083, 5.442, 6.675], [4.956, 7.652, 9.666], [5.435, 8.758, 11.923], [0.398, 6.431, 8.185], [9.341, 2.633, 6.156], [8.337, 4.173, 10.968], [4.542, 10.41, 10.075], [2.081, 8.043, 5.461], [0.166, 2.857, 7.058], [4.703, 9.292, 6.051], [3.022, 4.268, 9.746], [6.062, 10.117, 6.563], [10.09, 9.16, 5.152], [9.103, 3.983, 13.382], [6.029, 2.026, 8.678], [2.685, 5.429, 12.59], [9.2, 10.286, 5.927], [0.871, 9.492, 9.408], [1.612, 3.672, 9.209], [0.247, 3.57, 13.082], [9.614, 5.577, 7.589], [0.279, 3.332, 11.459], [5.034, 4.054, 11.584], [10.445, 9.989, 13.959], [6.267, 6.156, 8.118], [3.048, 6.716, 13.394], [4.55, 5.86, 6.208], [0.744, 2.22, 13.709], [10.116, 6.56, 5.221], [7.469, 5.895, 5.902], [5.995, 3.833, 6.679], [8.076, 2.392, 7.136], [5.898, 0.515, 9.345], [8.903, 1.614, 11.721], [9.087, 5.544, 6.012], [9.345, 2.91, 10.851], [3.85, 4.76, 8.379], [2.836, 8.554, 10.766], [1.265, 4.837, 13.262], [5.515, 5.251, 10.602], [1.262, 8.28, 10.402], [6.465, 2.39, 7.161], [6.358, 3.44, 12.323], [0.694, 6.884, 9.713], [9.901, 8.933, 12.93], [6.795, 4.802, 19.66], [8.696, 0.832, 19.196], [5.055, 0.762, 21.357], [8.547, 2.024, 22.936], [3.725, 2.931, 16.074], [1.525, 6.185, 19.251], [3.213, 3.576, 17.981], [6.793, 3.175, 23.365], [4.992, 4.85, 17.691], [7.217, 7.744, 12.574], [10.293, 4.61, 21.834], [1.56, 10.086, 17.698], [5.054, 6.012, 21.351], [10.3, 0.734, 23.31], [1.543, 0.768, 21.352], [5.049, 7.272, 22.933], [6.633, 3.568, 15.794], [4.599, 7.441, 17.378], [10.302, 8.425, 23.363], [8.55, 8.74, 21.55], [5.052, 8.739, 21.544], [6.823, 10.481, 19.557], [9.147, 7.593, 13.438], [5.048, 2.024, 22.936], [3.346, 2.092, 19.374], [5.035, 6.278, 19.163], [9.0, 7.549, 17.383], [6.905, 3.866, 17.806], [5.607, 2.235, 17.999], [1.544, 2.025, 22.935], [3.266, 7.372, 19.581], [1.544, 3.492, 21.543], [1.546, 7.275, 22.93], [3.235, 10.043, 19.746], [1.543, 2.325, 17.694], [10.296, 3.516, 17.993], [6.803, 0.734, 23.308], [5.046, 3.486, 21.541], [3.296, 5.982, 23.295], [10.3, 9.862, 21.836], [8.542, 6.018, 21.352], [3.295, 4.605, 21.831], [8.544, 3.491, 21.545], [1.538, 6.015, 21.35], [10.127, 3.472, 16.048], [8.328, 2.445, 18.062], [10.318, 7.42, 19.579], [10.384, 8.801, 18.084], [3.266, 4.847, 19.67], [3.297, 8.422, 23.361], [1.569, 4.85, 17.687], [4.935, 0.764, 19.197], [10.311, 4.875, 19.653], [6.797, 5.982, 23.309], [1.499, 7.552, 17.58], [6.797, 8.424, 23.366], [3.195, 8.709, 18.092], [6.802, 9.858, 21.839], [8.555, 0.767, 21.354], [1.572, 0.979, 19.244], [8.554, 6.356, 19.182], [6.795, 4.609, 21.835], [8.6, 5.015, 17.654], [10.294, 3.176, 23.363], [3.297, 0.733, 23.303], [8.548, 7.272, 22.937], [3.296, 3.174, 23.361], [4.487, 10.206, 17.578], [10.328, 10.056, 19.726], [1.549, 8.742, 21.539], [10.293, 5.984, 23.305], [3.3, 9.858, 21.836], [6.07, 0.628, 15.465], [6.333, 8.474, 14.256], [6.778, 7.312, 19.124], [6.825, 0.657, 12.993], [3.786, 0.211, 13.584], [8.56, 9.483, 12.006], [2.206, 0.8, 11.853], [5.386, 2.186, 16.024], [9.068, 10.329, 17.49], [5.486, 10.187, 13.901], [2.062, 0.949, 15.482], [10.169, 5.981, 15.552], [4.868, 5.855, 15.144], [8.698, 1.58, 15.153], [10.348, 2.056, 19.487], [6.774, 8.95, 16.948], [4.009, 3.194, 10.56]]}, "run_times": ["melt and quench of 2 cells with the learned potential PET-MAD, 64 runs (161 atoms): 2,061 to 5,702 s each on 4 vCPUs (AMD EPYC, Intel Xeon).", "r²SCAN relaxation, 128 runs (161 atoms): 118 to 1,322 s each on 16 vCPUs (AMD EPYC, Intel Xeon).", "HSE06 single point, 4 runs (161 atoms): 533 to 965 s each on 16 vCPUs (AMD EPYC, Intel Xeon)."]}